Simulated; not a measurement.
{"formula": "LaMg", "space_group": "Pm-3m", "property": "relaxed structure and ground state", "method": {"name": "optB88-vdW", "program": "VASP 6.6.1", "in_general": "The crystal is relaxed with density functional theory in VASP, a plane-wave PAW code, using optB88-vdW, a nonlocal van der Waals functional, with spin. DFT starts from a learned potential's guess (PET-MAD or PET-OMat) where that lies near the starting structure, and from the starting structure too where the guess goes far. A few collinear magnetic orders are tried wherever a moment survives, and the relaxation keeps the starting symmetry unless such an order lowers it. All this is at 0 K, for perfectly ordered crystals, without zero-point energy, spin–orbit coupling or a Hubbard U. VASP gives the energies, forces and stresses, and our own optimiser moves the atoms and the cell, with the stress corrected for the finite cutoff."}, "structure": {"cell": {"a": 3.946}, "sites": [["La", "1a", 0, 0, 0], ["Mg", "1b", 0.5, 0.5, 0.5]], "relaxed_in": "optB88-vdW", "starting_structure": "a measured one from the Crystallography Open Database", "before_relaxation": {"space_group": "Pm-3m", "cell": {"a": 3.97}, "sites": [["La", "1a", 0, 0, 0], ["Mg", "1b", 0.5, 0.5, 0.5]]}}, "values": {"volume_Å3_per_atom": 30.72, "density_g_per_cm3": 4.41, "formation_energy_eV_per_atom": -0.104, "band_gap_eV": 0.0, "magnetic_order": "none"}, "measured": ["Measured at an unlisted temperature: a = 3.970 Å (Iandelli and Palenzona, Journal of the Less-Common Metals 9, 1, 1965; COD 1523871). The relaxed volume is 1.8% smaller."], "notes_on_the_results": {"notes": ["Relaxed LaMg: space group Pm-3m, 2 atoms in the primitive cell, 30.72 Å³ per atom, 4.41 g/cm³", "Neighbours: La has 8 Mg at 3.42 Å and 6 La at 3.95 Å. Mg has 8 La at 3.42 Å [cube]. The shortest Mg–Mg distance is 3.95 Å.", "Formation energy: −0.104 eV per atom, from double hcp La (space group P6_3/mmc) and hcp Mg (space group P6_3/mmc).", "Magnetism: no moments. No lower state came from starting with parallel spins.", "Band gap (optB88-vdW): none, so it is a metal. The density of states at the Fermi level, averaged over about 0.1 eV, is 1.08 per eV per atom."]}, "run_times": {"this_calculation": ["VASP, optB88-vdW single point, 3 runs (2 atoms, light settings): from 13 s (5×5×5 k-mesh, spin-polarised) to 30 s (686 k-points, spin-polarised) on 16 vCPUs, summing to 61 s.", "The learned potential PET-OMat, finite-difference Hessian to precondition DFT's relaxation, 2 runs (2 atoms): 14 to 19 s each on 4 vCPUs (AMD EPYC).", "VASP, optB88-vdW relaxation, 2 runs (2 atoms): 90 s (2,048 k-points, 3 steps) and 3.3 min (686 k-points, 4 steps) on 16 vCPUs.", "VASP, optB88-vdW single point with band energies (2 atoms, 686 k-points, bands at 100 k-points): 21 s on 16 vCPUs (AMD EPYC).", "Together these used 1.7 vCPU-hours."]}}